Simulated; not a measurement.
{"formula": "IrWO6", "space_group": "P2_1/c", "property": "band gap", "method": {"name": "HSE06, without phonons or spin–orbit coupling", "program": "dft", "known_error": "In our tests HSE06 left no gap in two magnets that are measured to have one of about 1 eV or more."}, "notes": ["The calculation keeps the crystal's symmetry, so it could miss a gap that needs orbitals or charges to order, or atoms to pair.", "Spin–orbit coupling, which is left out, can open a gap in a partly filled 4d or 5d shell.", "An atomic sphere holds only a third to three quarters of a 4d or 5d ion's spin.", "The remaining notes are on the crystal's structure and ground state.", "Without a U, r²SCAN can turn an insulating oxide or halide with moments into a metal.", "The magnetic orders were compared without spin–orbit coupling, which is strong on Ir, and can change which is lowest.", "r²SCAN can give a metal moments that are too large, or that the real one lacks, and can choose the wrong order."], "values": {"band_gap_eV": 0.0, "sizes_of_the_largest_moments_within_atomic_spheres_μB": {"Ir": 0.98, "O": 0.17}}, "structure": {"cell": {"a": 5.217, "b": 5.268, "c": 9.097, "beta": 125}, "sites": [["Ir", "2a", 0, 0, 0], ["W", "2d", 0.5, 0, 0.5], ["O", "4e", 0.1821, 0.2118, 0.4724], ["O", "4e", 0.3046, 0.0077, 0.2494], ["O", "4e", 0.2613, 0.7106, 0.4722]], "relaxed_in": "r²SCAN", "starting_structure": "a calculated one from the Alexandria database"}, "ground_state": {"method": "r²SCAN", "program": "dft", "energy_above_hull_meV_per_atom": 113, "band_gap_eV": 0.0, "band_gap_with_spin_orbit_eV": 0.0, "magnetic_order": "antiferromagnetic"}, "notes_on_the_results": {"notes": ["The remaining notes are on the crystal's structure and ground state.", "Spin–orbit coupling takes the ground state's density of states at the Fermi level from 0.15 to 0.20 per eV per atom."]}, "run_times": {"this_property": ["HSE06 single point with band energies, 2 runs (16 atoms, 80 k-points, spin-polarised): 9.0 min (bands at 7 k-points) and 15 min (bands at 6 k-points) on 16 vCPUs.", "PBEsol+U single point, 3 runs (16 atoms, 18 k-points, spin-polarised): 6 to 17 s each on 4 vCPUs, summing to 38 s.", "PBEsol+U search for the lowest filling of the orbitals (16 atoms, 18 k-points, spin-polarised, light settings): 52 s on 4 vCPUs (Intel Xeon Platinum 8488C).", "PBEsol+U single point (16 atoms, 18 k-points, spin-polarised): 14 s on 4 vCPUs (Intel Xeon 6975P-C).", "Together these used 6.5 vCPU-hours."]}}